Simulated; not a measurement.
{"material": "Ba₀.₅Pb₀.₅SnO₃/PbZrO₃ on PbZrO₃(001)", "family": "junctions of perovskite oxides", "design": {"substrate": "PbZrO3", "face": "001", "first": "Ba0.5Pb0.5SnO3", "second": "PbZrO3"}, "junction": "Ba₀.₅Pb₀.₅SnO₃/PbZrO₃ on PbZrO₃(001)", "structure": "perovskite", "substrate": "PbZrO₃", "face": "(001)", "method": {"program": "dft", "version": "0.2.0 for most permittivities and relaxations of superlattices", "settings": "PAW at 520 eV. Each layer is relaxed in r²SCAN as a strained bulk crystal. Its band edges are those of a dielectric-dependent hybrid, which is PBE0 with its share of exact exchange set once to the inverse of the layer's electronic permittivity in r²SCAN. r²SCAN adds the shifts from a finer k-mesh and from spin–orbit coupling. The potentials at the atoms of an r²SCAN superlattice line up the two layers, whose middles are held while the interfaces relax, and the barriers are the mean of its two interfaces'."}, "check_against_measurements": {"summary": "The barrier for holes was compared with five measured junctions (Schafranek et al., 2011; Treske et al., 2015; Baniecki et al., 2017; Kim et al., 2019; Hoffmann et al., 2026), which are too few for a verdict. Two of the five are photoemission values that their authors think 0.3 and 0.4 eV too small, and two more junctions were left out since laboratories disagree. Its mean error was 0.58 eV in a value, more than the measured values' mean size of 0.34 eV, and 0.43 eV in a change between two junctions, which beats predicting no change (0.73 eV) only through one of the five. Two barriers calculated as 1.1 eV were measured as 0.16 and 0.30 eV, and one calculated as −0.54 eV as 0.15 eV. HSE06, which hadn't been chosen beforehand, did better on the same five, with 0.37 eV in a value and 0.16 eV in a change. The barrier for electrons did worse than predicting no change, with a mean error of 1.2 eV on six junctions, whose values were derived from valence offsets and gaps, or from tunnelling fits that their authors call underestimates (Kim et al., 2017 and 2019; Cho et al., 2021). Alloys and the gaps are unchecked.", "properties": {"barrier for holes": {"bar": "missed, with too few cases, an error in a change of 0.43 eV, against a bar of 0.35 and 0.73 for predicting no change, and an error in a value of 0.58 eV, against a bar of 0.17", "least_change_taken_as_resolved": "0.75 eV"}}, "failed": {"barrier for electrons": "an error in a change of 0.83 eV, against a bar of 0.13 and 0.27 for predicting no change"}}, "warnings": "An alloy is one small ordered cell, the interfaces are undoped, and the atoms don't vibrate. Whether a layer could be grown, or would relax its strain, separate or take another structure, is untested. Each bulk layer keeps a centre of inversion, so a ferroelectric is calculated unpolarised. The superlattice's free planes can polarise. In five junctions with a titanate, barring their moves in the plane changed the r²SCAN line-up by up to 0.05 eV. Relaxed in the DFT code's r²SCAN, eleven alloys' lattice constants lay from 0.1% below to 0.8% above the interpolated ones, so an alloy's strains can be out by that much. Two B cations in equal amounts are in rock-salt order, whose gap may be far from a random alloy's. The layers share an AO plane at one interface and a BO₂ plane at the other, and the barriers are the mean of the two. Those planes leave no charge even where the cations' valences differ, so any electron gas is left out.", "definitions": "The barrier for electrons is the second layer's conduction edge less the first's, and that for holes is the first's valence edge less the second's. Of the four methods, the last is the result, and the only one that the check against measurements speaks of. The substrate only sets the lattice in the plane. Strain is positive under tension, against a lattice that in an alloy is interpolated linearly between calculated ones.", "barriers_from_the_first_layer_into_the_second_eV": {"r²SCAN": {"electrons": 1.814, "holes": -0.575}, "HSE06": {"electrons": 1.858, "holes": -0.798}, "dielectric-dependent hybrid": {"electrons": 1.79, "holes": -0.916}, "that hybrid with spin–orbit coupling": {"electrons": 1.461, "holes": -0.916}}, "calculated_alignment": "staggered (type II)", "layers": [{"material": "Ba₀.₅Pb₀.₅SnO₃", "is_an_ordered_model_of_an_alloy": true, "strains_along_the_cell_vectors_in_the_plane_percent": [0.78, 0.78], "principal_strains_in_the_plane_percent": [0.78, 0.78], "strain_along_the_growth_percent": -0.26, "mean_bonds_A": {"Sn–O": 2.07}, "mean_B_O_B_angles_degrees": {"in the plane": 171.5, "across the plane": 165.0}, "electronic_permittivity_r2scan": 4.89, "share_of_exact_exchange": 0.204, "orbitals_of_the_edges_r2scan": {"valence": {"O 2p": 0.849, "Pb 6s": 0.139}, "conduction": {"O 2s": 0.171, "O 2p": 0.172, "Sn 5s": 0.615, "Ba 6s": 0.011, "Pb 6s": 0.026}}, "gap_eV": {"r²SCAN": 1.881, "HSE06": 2.645, "dielectric-dependent hybrid": 2.952, "that hybrid with spin–orbit coupling": 2.95}, "structure_before_relaxing_A": {"symbols": ["O", "O", "O", "O", "O", "O", "O", "O", "O", "O", "O", "O", "Sn", "Sn", "Sn", "Sn", "Ba", "Pb", "Ba", "Pb"], "cell": [[5.846, 0.0, 0.0], [0.0, 5.846, 0.0], [0.0, 0.0, 8.165056]], "positions": [[1.31535, 1.60765, -0.204148], [4.23835, 1.31535, 0.204148], [1.60765, 4.53065, -0.204148], [4.53065, 4.23835, 0.204148], [0.29227, 0.0, 2.041264], [2.63073, 2.923, 2.041264], [1.31535, 1.60765, 4.286675], [4.23835, 1.31535, 3.87838], [1.60765, 4.53065, 4.286675], [4.53065, 4.23835, 3.87838], [-0.29227, 0.0, 6.123792], [3.21527, 2.923, 6.123792], [0.0, 0.0, 0.0], [2.923, 2.923, 0.0], [0.0, 0.0, 4.082528], [2.923, 2.923, 4.082528], [2.923, 0.0, 2.041264], [0.0, 2.923, 2.041264], [2.923, 0.0, 6.123792], [0.0, 2.923, 6.123792]]}, "structure_after_relaxing_A": {"symbols": ["O", "O", "O", "O", "O", "O", "O", "O", "O", "O", "O", "O", "Sn", "Sn", "Sn", "Sn", "Ba", "Pb", "Ba", "Pb"], "cell": [[5.846, 0.0, 0.0], [0.0, 5.846, 0.0], [0.0, 0.0, 8.181482]], "positions": [[1.383531, 1.539496, 8.013319], [4.309744, 1.38675, 0.000624], [1.536256, 4.45925, 8.180857], [4.462469, 4.306504, 0.168163], [0.122325, 0.239407, 2.04537], [2.682796, 2.801521, 2.04537], [1.383531, 1.539496, 4.258904], [4.309744, 1.38675, 4.090117], [1.536256, 4.45925, 4.091365], [4.462469, 4.306504, 3.922578], [5.723675, -0.239407, 6.136111], [3.163204, 3.044479, 6.136111], [-0.0, -0.0, -0.0], [2.923, 2.923, -0.0], [-0.0, -0.0, 4.090741], [2.923, 2.923, 4.090741], [2.949526, -0.026721, 2.04537], [0.138475, 2.784183, 2.04537], [2.896474, 0.026721, 6.136111], [-0.138475, 3.061817, 6.136111]]}}, {"material": "PbZrO₃", "is_an_ordered_model_of_an_alloy": false, "strains_along_the_cell_vectors_in_the_plane_percent": [0.0, 0.0], "principal_strains_in_the_plane_percent": [0.0, 0.0], "strain_along_the_growth_percent": -0.1, "mean_bonds_A": {"Zr–O": 2.107}, "mean_B_O_B_angles_degrees": {"in the plane": 157.4, "across the plane": 157.4}, "electronic_permittivity_r2scan": 5.93, "share_of_exact_exchange": 0.169, "orbitals_of_the_edges_r2scan": {"valence": {"O 2p": 0.764, "Pb 6s": 0.226, "Pb 6p": 0.005}, "conduction": {"O 2s": 0.13, "O 2p": 0.056, "Zr 4s": 0.01, "Zr 5s": 0.012, "Zr 4d": 0.181, "Pb 6p": 0.611}}, "gap_eV": {"r²SCAN": 3.12, "HSE06": 3.706, "dielectric-dependent hybrid": 3.826, "that hybrid with spin–orbit coupling": 3.495}, "structure_before_relaxing_A": {"symbols": ["O", "O", "O", "O", "O", "O", "O", "O", "O", "O", "O", "O", "Zr", "Zr", "Zr", "Zr", "Pb", "Pb", "Pb", "Pb"], "cell": [[5.846, 0.0, 0.0], [0.0, 5.846, 0.0], [0.0, 0.0, 8.267]], "positions": [[1.31535, 1.60765, -0.206687], [4.23835, 1.31535, 0.206687], [1.60765, 4.53065, -0.206687], [4.53065, 4.23835, 0.206687], [0.292283, 0.0, 2.06675], [2.630717, 2.923, 2.06675], [1.31535, 1.60765, 4.340187], [4.23835, 1.31535, 3.926813], [1.60765, 4.53065, 4.340187], [4.53065, 4.23835, 3.926813], [-0.292283, 0.0, 6.20025], [3.215283, 2.923, 6.20025], [0.0, 0.0, 0.0], [2.923, 2.923, 0.0], [0.0, 0.0, 4.1335], [2.923, 2.923, 4.1335], [2.923, 0.0, 2.06675], [0.0, 2.923, 2.06675], [2.923, 0.0, 6.20025], [0.0, 2.923, 6.20025]]}, "structure_after_relaxing_A": {"symbols": ["O", "O", "O", "O", "O", "O", "O", "O", "O", "O", "O", "O", "Zr", "Zr", "Zr", "Zr", "Pb", "Pb", "Pb", "Pb"], "cell": [[5.846, 0.0, 0.0], [0.0, 5.846, 0.0], [0.0, 0.0, 8.258414]], "positions": [[1.268742, 1.652184, 7.945999], [4.191742, 1.270816, 0.312415], [1.654258, 4.575184, 7.945999], [4.577258, 4.193816, 0.312415], [0.409885, 0.046191, 2.064603], [2.513115, 2.969191, 2.064603], [1.268742, 1.652184, 4.441622], [4.191742, 1.270816, 3.816792], [1.654258, 4.575184, 4.441622], [4.577258, 4.193816, 3.816792], [5.436115, -0.046191, 6.19381], [3.332885, 2.876809, 6.19381], [0.0, -0.0, 0.0], [2.923, 2.923, 0.0], [0.0, -0.0, 4.129207], [2.923, 2.923, 4.129207], [2.966443, -0.073087, 2.064603], [-0.043443, 2.849913, 2.064603], [2.879557, 0.073087, 6.19381], [0.043443, 2.996087, 6.19381]]}}], "superlattice": {"thicknesses_A": {"Ba₀.₅Pb₀.₅SnO₃": 22.5, "PbZrO₃": 26.8}, "atoms_held": [1, 3, 6, 8, 11, 14, 17, 20, 23, 26, 29, 31, 34, 36, 39, 42, 45, 48, 51, 53, 56, 59, 63, 66, 70, 73, 76, 79, 82, 85, 89, 92, 95, 98, 102, 105, 108, 111, 115, 118], "structure_before_relaxing_A": {"symbols": ["O", "O", "O", "O", "O", "O", "O", "O", "O", "O", "O", "O", "O", "O", "O", "O", "O", "O", "O", "O", "O", "O", "O", "O", "O", "O", "O", "O", "O", "O", "O", "O", "O", "Sn", "Sn", "Sn", "Sn", "Sn", "Sn", "Sn", "Sn", "Sn", "Sn", "Sn", "Ba", "Ba", "Ba", "Pb", "Pb", "Pb", "Ba", "Ba", "Pb", "Pb", "Pb", "O", "O", "O", "O", "O", "O", "O", "O", "O", "O", "O", "O", "O", "O", "O", "O", "O", "O", "O", "O", "O", "O", "O", "O", "O", "O", "O", "O", "O", "O", "O", "O", "O", "O", "O", "O", "O", "O", "O", "Zr", "Zr", "Zr", "Zr", "Zr", "Zr", "Zr", "Zr", "Zr", "Zr", "Zr", "Zr", "Zr", "Pb", "Pb", "Pb", "Pb", "Pb", "Pb", "Pb", "Pb", "Pb", "Pb", "Pb", "Pb", "Pb"], "cell": [[5.846, 0.0, 0.0], [0.0, 5.846, 0.0], [0.0, 0.0, 49.338921]], "positions": [[1.383531, 1.539496, 49.170758], [1.383531, 1.539496, 8.013319], [1.383531, 1.539496, 16.194801], [4.309744, 1.38675, 8.182106], [4.309744, 1.38675, 16.363588], [1.536256, 4.45925, 49.338296], [1.536256, 4.45925, 8.180857], [1.536256, 4.45925, 16.362339], [4.462469, 4.306504, 8.349645], [4.462469, 4.306504, 16.531127], [0.122325, 0.239407, 2.04537], [0.122325, 0.239407, 10.226852], [0.122325, 0.239407, 18.408334], [2.682796, 2.801521, 2.04537], [2.682796, 2.801521, 10.226852], [2.682796, 2.801521, 18.408334], [1.383531, 1.539496, 4.258904], [1.383531, 1.539496, 12.440386], [1.383531, 1.539496, 20.621868], [4.309744, 1.38675, 4.090117], [4.309744, 1.38675, 12.271599], [4.309744, 1.38675, 20.453081], [1.536256, 4.45925, 4.091365], [1.536256, 4.45925, 12.272847], [1.536256, 4.45925, 20.454329], [4.462469, 4.306504, 3.922578], [4.462469, 4.306504, 12.10406], [4.462469, 4.306504, 20.285542], [5.723675, 5.606593, 6.136111], [5.723675, 5.606593, 14.317593], [3.163204, 3.044479, 6.136111], [3.163204, 3.044479, 14.317593], [3.163204, 3.044479, 22.499075], [-0.0, -0.0, 0.0], [-0.0, -0.0, 8.181482], [-0.0, -0.0, 16.362964], [2.923, 2.923, 8.181482], [2.923, 2.923, 16.362964], [-0.0, -0.0, 4.090741], [-0.0, -0.0, 12.272223], [-0.0, -0.0, 20.453705], [2.923, 2.923, 4.090741], [2.923, 2.923, 12.272223], [2.923, 2.923, 20.453705], [2.949526, 5.819279, 2.04537], [2.949526, 5.819279, 10.226852], [2.949526, 5.819279, 18.408334], [0.138475, 2.784183, 2.04537], [0.138475, 2.784183, 10.226852], [0.138475, 2.784183, 18.408334], [2.896474, 0.026721, 6.136111], [2.896474, 0.026721, 14.317593], [5.707525, 3.061817, 6.136111], [5.707525, 3.061817, 14.317593], [5.707525, 3.061817, 22.499075], [1.268742, 1.652184, 24.251264], [1.268742, 1.652184, 32.509678], [1.268742, 1.652184, 40.768092], [4.191742, 1.270816, 24.876094], [4.191742, 1.270816, 33.134508], [4.191742, 1.270816, 41.392922], [4.191742, 1.270816, 0.312415], [1.654258, 4.575184, 24.251264], [1.654258, 4.575184, 32.509678], [1.654258, 4.575184, 40.768092], [4.577258, 4.193816, 24.876094], [4.577258, 4.193816, 33.134508], [4.577258, 4.193816, 41.392922], [4.577258, 4.193816, 0.312415], [0.409885, 0.046191, 26.628282], [0.409885, 0.046191, 34.886696], [0.409885, 0.046191, 43.14511], [2.513115, 2.969191, 26.628282], [2.513115, 2.969191, 34.886696], [2.513115, 2.969191, 43.14511], [1.268742, 1.652184, 29.005301], [1.268742, 1.652184, 37.263715], [1.268742, 1.652184, 45.522129], [4.191742, 1.270816, 28.380471], [4.191742, 1.270816, 36.638885], [4.191742, 1.270816, 44.897299], [1.654258, 4.575184, 29.005301], [1.654258, 4.575184, 37.263715], [1.654258, 4.575184, 45.522129], [4.577258, 4.193816, 28.380471], [4.577258, 4.193816, 36.638885], [4.577258, 4.193816, 44.897299], [5.436115, 5.799809, 22.499075], [5.436115, 5.799809, 30.757489], [5.436115, 5.799809, 39.015903], [5.436115, 5.799809, 47.274317], [3.332885, 2.876809, 30.757489], [3.332885, 2.876809, 39.015903], [3.332885, 2.876809, 47.274317], [-0.0, -0.0, 24.563679], [-0.0, -0.0, 32.822093], [-0.0, -0.0, 41.080507], [2.923, 2.923, 24.563679], [2.923, 2.923, 32.822093], [2.923, 2.923, 41.080507], [2.923, 2.923, 0.0], [-0.0, -0.0, 28.692886], [-0.0, -0.0, 36.9513], [-0.0, -0.0, 45.209714], [2.923, 2.923, 28.692886], [2.923, 2.923, 36.9513], [2.923, 2.923, 45.209714], [2.966443, 5.772913, 26.628282], [2.966443, 5.772913, 34.886696], [2.966443, 5.772913, 43.14511], [5.802557, 2.849913, 26.628282], [5.802557, 2.849913, 34.886696], [5.802557, 2.849913, 43.14511], [2.879557, 0.073087, 22.499075], [2.879557, 0.073087, 30.757489], [2.879557, 0.073087, 39.015903], [2.879557, 0.073087, 47.274317], [0.043443, 2.996087, 30.757489], [0.043443, 2.996087, 39.015903], [0.043443, 2.996087, 47.274317]]}, "structure_after_relaxing_A": {"symbols": ["O", "O", "O", "O", "O", "O", "O", "O", "O", "O", "O", "O", "O", "O", "O", "O", "O", "O", "O", "O", "O", "O", "O", "O", "O", "O", "O", "O", "O", "O", "O", "O", "O", "Sn", "Sn", "Sn", "Sn", "Sn", "Sn", "Sn", "Sn", "Sn", "Sn", "Sn", "Ba", "Ba", "Ba", "Pb", "Pb", "Pb", "Ba", "Ba", "Pb", "Pb", "Pb", "O", "O", "O", "O", "O", "O", "O", "O", "O", "O", "O", "O", "O", "O", "O", "O", "O", "O", "O", "O", "O", "O", "O", "O", "O", "O", "O", "O", "O", "O", "O", "O", "O", "O", "O", "O", "O", "O", "O", "Zr", "Zr", "Zr", "Zr", "Zr", "Zr", "Zr", "Zr", "Zr", "Zr", "Zr", "Zr", "Zr", "Pb", "Pb", "Pb", "Pb", "Pb", "Pb", "Pb", "Pb", "Pb", "Pb", "Pb", "Pb", "Pb"], "cell": [[5.846, 0.0, 0.0], [0.0, 5.846, 0.0], [0.0, 0.0, 49.338921]], "positions": [[1.543402, 1.370045, 49.14605], [1.383531, 1.539496, 8.013319], [1.414928, 1.505233, 16.16913], [4.309744, 1.38675, 8.182106], [4.358657, 1.442709, 16.435003], [1.387853, 4.360413, 49.204418], [1.536256, 4.45925, 8.180857], [1.514569, 4.444924, 16.293447], [4.462469, 4.306504, 8.349645], [4.423596, 4.344449, 16.526226], [0.144219, 0.190217, 2.057584], [0.122325, 0.239407, 10.226852], [0.197459, 0.208187, 18.39725], [2.862888, 2.889151, 2.066064], [2.682796, 2.801521, 10.226852], [2.639236, 2.860645, 18.402053], [1.468171, 1.4569, 4.264612], [1.383531, 1.539496, 12.440386], [1.387129, 1.570748, 20.637308], [4.413989, 1.493269, 3.998714], [4.309744, 1.38675, 12.271599], [4.412997, 1.500877, 20.247745], [1.49554, 4.427931, 4.178641], [1.536256, 4.45925, 12.272847], [1.573487, 4.518939, 20.609596], [4.400402, 4.376456, 3.971154], [4.462469, 4.306504, 12.10406], [4.413664, 4.380093, 20.192203], [5.698164, 5.635554, 6.144935], [5.723675, 5.606593, 14.317593], [3.182056, 3.013181, 6.140101], [3.163204, 3.044479, 14.317593], [3.145529, 3.106054, 22.454391], [-0.010137, -0.007632, -0.017239], [0.0, 0.0, 8.181482], [0.005468, -0.010476, 16.356451], [2.923, 2.923, 8.181482], [2.897501, 2.932858, 16.36212], [0.009646, -0.012725, 4.098814], [0.0, 0.0, 12.272223], [-0.017526, -0.028826, 20.43487], [2.878428, 2.938479, 4.102811], [2.923, 2.923, 12.272223], [2.951462, 2.922745, 20.430016], [2.902196, 5.850859, 2.055138], [2.949526, 5.819279, 10.226852], [2.930419, 5.827793, 18.392257], [-0.208646, 2.702258, 2.109461], [0.138475, 2.784183, 10.226852], [0.006681, 2.722892, 18.376657], [2.905159, 0.02536, 6.142624], [2.896474, 0.026721, 14.317593], [5.699195, 3.072747, 6.145198], [5.707525, 3.061817, 14.317593], [5.90156, 2.639937, 22.395627], [1.23609, 1.718635, 24.320517], [1.268742, 1.652184, 32.509678], [1.261896, 1.647803, 40.767009], [4.279241, 1.379304, 24.789125], [4.191742, 1.270816, 33.134508], [4.184232, 1.269013, 41.359963], [4.520608, 1.592736, 0.194233], [1.693178, 4.6494, 24.335744], [1.654258, 4.575184, 32.509678], [1.628443, 4.556805, 40.780192], [4.485739, 4.305136, 24.808168], [4.577258, 4.193816, 33.134508], [4.552258, 4.211651, 41.364466], [4.27747, 4.52914, 0.071694], [0.38062, 0.165126, 26.59554], [0.409885, 0.046191, 34.886696], [0.333977, 0.163031, 43.154923], [2.538411, 3.080116, 26.594528], [2.513115, 2.969191, 34.886696], [2.526211, 2.79642, 43.140626], [1.307494, 1.646037, 28.927147], [1.268742, 1.652184, 37.263715], [1.179812, 1.724977, 45.426791], [4.333691, 1.431829, 28.36865], [4.191742, 1.270816, 36.638885], [4.129455, 1.214024, 44.956083], [1.616436, 4.570144, 28.922681], [1.654258, 4.575184, 37.263715], [1.69465, 4.623987, 45.438857], [4.437154, 4.352428, 28.366428], [4.577258, 4.193816, 36.638885], [4.603064, 4.1529, 45.036882], [5.631011, 5.991847, 22.455331], [5.513917, 5.998103, 30.740383], [5.436115, 5.799809, 39.015903], [5.518372, 6.058452, 47.28446], [3.2534, 3.075313, 30.740327], [3.332885, 2.876809, 39.015903], [3.228541, 2.71656, 47.258343], [-0.002115, -0.054959, 24.548025], [0.0, 0.0, 32.822093], [-0.009533, -0.01961, 41.063991], [2.920516, 2.865699, 24.544702], [2.923, 2.923, 32.822093], [2.940562, 2.947949, 41.068396], [2.894454, 2.974638, -0.019862], [-0.017595, -0.051184, 28.668543], [0.0, 0.0, 36.9513], [0.020215, -0.056747, 45.21069], [2.938601, 2.871223, 28.668817], [2.923, 2.923, 36.9513], [2.904364, 2.95066, 45.197647], [2.93272, 5.566043, 26.577956], [2.966443, 5.772913, 34.886696], [2.983808, 5.939831, 43.142853], [5.836911, 2.647648, 26.57819], [5.802557, 2.849913, 34.886696], [5.892456, 2.702459, 43.182611], [2.852476, -0.26765, 22.448819], [2.859547, -0.219632, 30.711734], [2.879557, 0.073087, 39.015903], [2.976708, 0.158315, 47.293589], [0.062918, 2.702975, 30.71171], [0.043443, 2.996087, 39.015903], [-0.050588, 2.731772, 47.32421]]}}, "run_times": ["r²SCAN relaxation of a strained layer in the DFT code, 4 runs (20 atoms): 27 to 136 s each on 16 vCPUs (AMD EPYC, Intel Xeon).", "r²SCAN bands and permittivity of a strained layer in the DFT code, 2 runs (20 atoms): 106 to 141 s each on 16 vCPUs (Intel Xeon).", "r²SCAN, HSE06, dielectric-dependent hybrid and spin–orbit levels of a strained layer in the DFT code, 2 runs (20 atoms): 105 to 234 s each on 16 vCPUs (AMD EPYC, Intel Xeon).", "r²SCAN relaxation of the superlattice (120 atoms): 842 s on 16 vCPUs (Intel Xeon)."]}